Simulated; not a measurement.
{"formula": "BaAg3Al2", "space_group": "Cmcm", "property": "surface energy and work function", "of": {"face": "(1 1 0)", "terminations": ["Ag, with Ag at 0.37 Å beneath it as cut", "Ba, with 2 Al at 0.83 Å beneath it as cut"]}, "method": {"name": "r²SCAN on a slab", "program": "dft", "known_error": "In our r²SCAN tests, work functions were 0.2 eV too low on average and up to 0.7 (37 faces of 16 crystals), and five elements' mean surface energies within 21% of measurement; compounds' are untested."}, "notes": ["The surface stress is rough: in our test on one face of a metal, it went from 0.8 to 1.9 N/m with the mesh and the thickness.", "The cut breaks 15.4 Ba–Ag (3.44 to 4.16 Å), 10.2 Ag–Al (2.64 to 2.77 Å), 10.2 Ba–Al (3.88 Å), 5.1 Ba–Ba (4.12 Å) and 2.6 Ag–Ag (2.88 Å) bonds per nm², for the two new faces together.", "The slab's two sides differ, so its energy and stress are their means, and any pair of numbers is in the order of the terminations.", "The slab is bare and stoichiometric. A learned potential (PET-OMat) chose its cut and starting positions, from which r²SCAN relaxed it, with its middle held. A reconstruction may have been missed, and no other thickness was tried."], "values": {"mean_surface_energy_J_per_m2": 0.78, "work_function_eV": [3.37, 2.38], "mean_tensile_surface_stress_averaged_over_directions_N_per_m": 0.4, "outer_atoms_move_out_from_slab_middle_A": [{"Ag": -0.17}, {"Ba": -0.11}]}, "structure": {"cell": {"a": 11.107, "b": 8.773, "c": 5.514}, "sites": [["Ba", "4c", 0, 0.1745, 0.25], ["Ag", "4c", 0, 0.5642, 0.25], ["Ag", "8g", 0.1999, 0.7732, 0.25], ["Al", "8e", 0.2958, 0, 0]], "relaxed_in": "r²SCAN", "starting_structure": "a calculated one from the Open Quantum Materials Database", "slab": {"atoms": 24, "thickness_A": 13.8, "surface_cell": {"a": 5.51, "b": 7.08, "gamma": 90.0}}}, "ground_state": {"method": "r²SCAN", "program": "dft", "energy_above_hull_meV_per_atom": 0, "magnetic_order": "none"}, "notes_on_the_results": {"notes": ["Another cut of this face gives 0.81 J/m², as the mean of its two sides."]}, "run_times": {"this_property": ["The learned potential PET-OMat, first guess at the structure, which DFT may not use (12 atoms): 12 s on 4 vCPUs (AMD EPYC).", "The learned potential PET-OMat, screening and relaxations of candidate slabs, 3 runs (at most 112 atoms): from 38 s (1 face) to 7.2 min (14 faces) on 16 vCPUs (AMD EPYC), summing to 8.6 min.", "r²SCAN relaxation in a fixed cell, 6 runs (cell with vacuum): from 28 s (24 atoms, 42 k-points, 4 steps) to 2.2 min (48 atoms, 18 k-points, 4 steps) on 16 vCPUs, summing to 6.6 min.", "r²SCAN single point, 11 runs: from 20 s (12 atoms, 768 k-points) to 86 s (48 atoms, 32 k-points, cell with vacuum) on 16 vCPUs, summing to 10 min.", "Together these used 6.7 vCPU-hours.", "These runs were for 6 cuts of its faces together."]}}